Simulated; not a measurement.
{"formula": "Ag3PdSc3O8", "space_group": "C2/m", "property": "refractive index and optical absorption", "method": {"name": "r²SCAN by independent particles, moved to HSE06's gap, without excitons, local fields, phonons or spin–orbit coupling", "program": "dft", "known_error": "In our tests on 54 crystals with direct gaps over 1.2 eV, it missed the refractive index measured below the gap by 3% on average, while Abbe numbers were about a quarter too high, and absorption near the edge was often only half the measured."}, "notes": ["The onsets share the error of HSE06's gap. We have no test on such crystals, and in our tests on nine compounds of Pd, Pt or Ir without moments, none an oxide, fluoride or chloride, HSE06 missed the measured gap by 0.3 eV on average, either way.", "Coordinates of k are in the reciprocal axes of the conventional cell.", "The remaining notes are on the crystal's structure and ground state.", "r²SCAN puts Cu's and Ag's filled d levels too high, so such a compound's gap is typically 0.8 to 1.5 eV too narrow, and can close."], "structure": {"cell": {"a": 10.95, "b": 6.285, "c": 7.523, "beta": 124.53}, "sites": [["Ag", "2a", 0, 0, 0], ["Ag", "4e", 0.25, 0.25, 0], ["Pd", "2d", 0, 0.5, 0.5], ["Sc", "2c", 0, 0, 0.5], ["Sc", "4f", 0.25, 0.25, 0.5], ["O", "4i", 0.0998, 0, 0.3344], ["O", "4i", 0.4004, 0, 0.6601], ["O", "8j", 0.1451, 0.2582, 0.6685]], "relaxed_in": "r²SCAN", "starting_structure": "a calculated one from the Alexandria database"}, "values": {"refractive_index_at_long_wavelengths": 2.28, "electronic_permittivity": 5.18, "refractive_index_at_589_nm": 2.44, "refractive_index_at_589_nm_by_polarisation": {"at 21° from c": 2.33, "at 13° from a": 2.48, "along b": 2.51}, "birefringence_at_long_wavelengths": 0.122, "birefringence_at_589_nm": 0.182, "abbe_number": null, "onset_of_direct_absorption_at_1_per_μm_eV": 2.4, "onset_above_band_gap_eV": 0.16, "onset_of_direct_absorption_at_10_per_μm_eV": 3.06, "direct_absorption_at_589_nm_per_μm": 0, "efficiency_of_an_ideal_solar_cell_0.5_μm_thick_by_direct_absorption_percent": 12.6}, "ground_state": {"method": "r²SCAN", "program": "dft", "energy_above_hull_meV_per_atom": 70, "magnetic_order": "none"}, "notes_on_the_results": {"notes": ["Every transition is moved up by 0.99 eV, which makes the least direct gap 2.37 eV, as in HSE06. The band gap in HSE06 is 2.24 eV, and without phonons nothing is absorbed between the two.", "The transition across r²SCAN's least direct gap, at the zone-boundary point k = (0.5, 0.5, 0), is weak: its Kane energy 2|p|²/m is 0.10 eV, as a mean over polarisations. No transition at that point up to 3.0 eV higher has a mean Kane energy of 1 eV.", "Some polarisation reaches 1 per μm at 2.37 eV, and at 2.47 eV all of them do, a spread of 0.10 eV. The first polarisation lies at 58° from c and the last at 24° from c, 83° apart.", "Up to 9 eV, the mean ε₂, smoothed by 0.1 eV, has peaks of 2.3 at 3.2 eV, 6.3 at 5.0 eV and 5.9 at 6.3 eV.", "The mean index rises by 0.1594 from 656 to 486 nm, for an Abbe number of 9.0, which doesn't count, since the crystal absorbs at or near those wavelengths.", "Sunlight (AM1.5G) offers 10.0 mA/cm² above the band gap of 2.24 eV, of which a film 500 nm thick on a mirror, with no reflection at its front, absorbs 7.1 by direct transitions. With only the radiative loss of a perfect absorber with that gap, a film's efficiency would be 12.6%."]}, "run_times": {"this_property": ["HSE06 single point with band energies (15 atoms, 75 k-points, bands at 7 k-points): 30 s on 16 vCPUs (AMD EPYC).", "r²SCAN single point with independent-particle optics (15 atoms, 100 k-points, 144 bands, k·p interpolation between the k-points): 75 s on 4 vCPUs (AMD EPYC).", "r²SCAN single point with independent-particle optics (15 atoms, 100 k-points, 1 k-point for the optics, 40 empty bands): 28 s on 4 vCPUs (AMD EPYC).", "Together these used 15 vCPU-minutes."]}}